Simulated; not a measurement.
{"formula": "LaFe3Al2", "space_group": "P6/mmm", "property": "magnetic moments under pressure", "method": {"name": "r²SCAN, from cells of slightly less and more volume with the shape and atoms relaxed, at 0 K", "program": "dft", "known_error": "In our tests of r²SCAN on three strongly magnetic metals, the net moment's fall with pressure was within 12% of the measured one in two of them, but three times too small in YFe₂, and in 29 crystals whose d ln m/d ln V was 1 or more, another meta-GGA found no magnetic order in half, and typically differed by a factor of two in the rest."}, "notes": ["The remaining notes are on the crystal's structure and ground state.", "r²SCAN puts the magnetic metals Cr, Fe and Co too low in energy beside many of their compounds, so one that has been made can seem unstable, most of all where that element is among its competing phases.", "r²SCAN can give a metal moments that are too large, or that the real one lacks, and can choose the wrong order."], "values": {"log_moment_slope_with_log_volume": 0.85, "hydrostatic_bulk_modulus_GPa": 93.1}, "structure": {"cell": {"a": 5.287, "c": 4.162}, "sites": [["La", "1a", 0, 0, 0], ["Fe", "3g", 0.5, 0, 0.5], ["Al", "2c", "1/3", "2/3", 0]], "relaxed_in": "r²SCAN", "starting_structure": "a calculated one from the Alexandria database"}, "ground_state": {"method": "r²SCAN", "program": "dft", "energy_above_hull_meV_per_atom": 142, "magnetic_order": "antiferromagnetic"}, "notes_on_the_results": {"notes": ["With 2% less and more volume (steps of 0.02 in ln V), and the shape and atoms relaxed, in the same magnetic order, the pressure changes by +1.94 and −1.79 GPa, which is a bulk modulus of 93.1 GPa. Each 1% of volume changes a by 0.35% and c by 0.30%.", "The integral of the spin density's size, which is 1.55 μB per atom, changes by −1.72% when squeezed and by +1.67% when stretched, so d ln m/d ln V is 0.85."]}, "run_times": {"this_property": ["r²SCAN relaxation in a fixed cell, 7 runs (12 atoms, 600 k-points, spin-polarised, 1 step): 11 to 27 s each on 16 vCPUs, summing to 1.9 min."]}}